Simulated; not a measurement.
{"formula": "LaYGeCl2", "space_group": "P3m1", "property": "effective masses", "method": {"name": "r²SCAN+rVV10 without spin–orbit coupling or phonons, as the bare bands' conductivity masses, averaged over each edge's carriers at 300 K", "program": "The DFT code and BoltzTraP2 26.3.1", "known_error": "In our tests against HSE06 with spin–orbit coupling, r²SCAN's mean masses were 8% off for the electrons of 12 semiconductors and 13% off for the holes of nine, which were mostly too light."}, "notes": ["A carrier's mass is the harmonic mean over directions.", "The distance to the next band is the least at one k-point, among the states within 0.1 eV of the edge.", "Spin–orbit coupling splits a degenerate valence top, and can make the holes' density-of-states mass lighter."], "caution": "The crystal's structure or ground state is in some doubt; see the notes after the results.", "structure": {"cell": {"a": 4.235, "c": 9.03}, "sites": [["La", "1a", 0, 0, 0], ["Y", "1b", "1/3", "2/3", 0.3674], ["Ge", "1c", "2/3", "1/3", 0.1917], ["Cl", "1a", 0, 0, 0.5276], ["Cl", "1b", "1/3", "2/3", 0.8193]], "relaxed_in": "r²SCAN+rVV10", "starting_structure": "a calculated one from the Open Quantum Materials Database"}, "values": {"electron_mass_mₑ": 0.39, "electron_masses_by_direction_mₑ": {"in the ab plane": 0.3, "along c": 0.85}, "electron_density_of_states_mass_mₑ": 1.1, "effective_density_of_conduction_states_at_300_K_per_cm3": 3e+19, "conduction_bottom_at": "M", "distance_to_the_next_conduction_band_eV": 1.82, "hole_mass_mₑ": 1.5, "hole_masses_by_direction_mₑ": {"in the ab plane": 1.0, "along c": 19}, "hole_density_of_states_mass_mₑ": 3.2, "effective_density_of_valence_states_at_300_K_per_cm3": 1.5e+20, "valence_top_at": "Γ", "distance_to_the_next_valence_band_eV": 0.0}, "ground_state": {"method": "r²SCAN+rVV10", "program": "dft", "energy_above_hull_meV_per_atom": 49, "magnetic_order": "none"}, "notes_on_the_results": {"notes": ["Two bands meet at the valence top, to within 5 meV.", "The remaining notes are on the crystal's structure and ground state.", "In r²SCAN+rVV10, a gap as narrow as this crystal's is often half the real one, or less."]}, "run_times": {"this_property": ["r²SCAN+rVV10 single point with band energies, 2 runs (5 atoms, 243 k-points): 13 s (bands at 1 k-point) and 21 s (bands at 54 k-points) on 4 vCPUs (Intel Xeon).", "r²SCAN+rVV10 single point with band energies, 5 runs (5 atoms, 243 k-points): from 6 s to 10 s (both of those: bands at 320 k-points) on 16 vCPUs (Intel Xeon), summing to 41 s.", "BoltzTraP2, band interpolation and Boltzmann transport (5 atoms, 3 bands, 759 irreducible k-points): 37 s on 4 vCPUs (AMD EPYC).", "Together these used 16 vCPU-minutes."]}}